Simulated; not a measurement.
{"formula": "Ba3Sn2Ge4", "space_group": "C2/m", "property": "electric field gradients and quadrupole couplings", "method": {"name": "r²SCAN", "program": "dft", "known_error": "In our tests on 74 crystals, 83 quadrupole couplings of various elements lay typically 10% from the measured ones, and within 25% four times in five, though small ones can be far off."}, "notes": ["The gradients are for atoms at rest. Vzz is the tensor's principal value of largest size. A coupling is the size of eQVzz/h, for the isotope's tabulated quadrupole moment Q (Stone, IAEA, INDC(NDS)-0833, 2021). A site's number counts its element's sites in the structure's order.", "Spin–orbit coupling is left out, which can move the gradients at and beside Sn. In our tests it moved some heavy elements' by next to nothing, and Bi's in Bi₂Se₃ by over half."], "caution": "Some of these results are doubtful; see the notes after them.", "structure": {"cell": {"a": 13.364, "b": 4.417, "c": 9.341, "beta": 88.76}, "sites": [["Ba", "2a", 0, 0, 0], ["Ba", "4i", 0.3233, 0, 0.3264], ["Sn", "4i", 0.4166, 0, 0.7427], ["Ge", "4i", 0.0867, 0, 0.4374], ["Ge", "4i", 0.2443, 0, 0.9203]], "relaxed_in": "r²SCAN", "starting_structure": "a calculated one from the Alexandria database"}, "values": {"sites": {"Ba1": {"Vzz_1e21_V_per_m2": 2.24, "asymmetry": 0.27, "Vzz_axis": "at 62° to its shortest bond (to Ge)", "isotope": "137Ba", "quadrupole_coupling_size_MHz": 12.8, "highest_NQR_line_MHz": 6.46}, "Ba2": {"Vzz_1e21_V_per_m2": 1.42, "asymmetry": 0.67, "Vzz_axis": "at 47° to its shortest bond (to Ge)", "isotope": "137Ba", "quadrupole_coupling_size_MHz": 8.09, "highest_NQR_line_MHz": 4.33}, "Sn": {"Vzz_1e21_V_per_m2": -13.0, "asymmetry": 0.2}, "Ge1": {"Vzz_1e21_V_per_m2": -5.02, "asymmetry": 0.14, "isotope": "73Ge", "quadrupole_coupling_size_MHz": 23.8, "highest_NQR_line_MHz": 3.96}, "Ge2": {"Vzz_1e21_V_per_m2": -6.86, "asymmetry": 0.25, "isotope": "73Ge", "quadrupole_coupling_size_MHz": 32.5, "highest_NQR_line_MHz": 5.39}}}, "ground_state": {"method": "r²SCAN", "program": "dft", "energy_above_hull_meV_per_atom": 28, "magnetic_order": "none"}, "notes_on_the_results": {"notes": ["At Sn, Ge1 and Ge2, a coarser mesh of k-points may change the gradient by up to a quarter, or by 0.04 × 10²¹ V/m² where it is small.", "The remaining notes are on the crystal's structure and ground state.", "The crystal's relaxation moved far from the starting structure."]}, "run_times": {"this_property": ["r²SCAN single point with electric field gradients, 2 runs (9 atoms): 19 s (750 k-points) and 38 s (1,500 k-points) on 16 vCPUs (AMD EPYC)."]}}